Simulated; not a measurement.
{"formula": "Mg3Ni20P6", "space_group": "Fm-3m", "property": "relaxed structure and formation energy", "method": {"name": "r²SCAN", "program": "dft", "known_error": "On compounds other than oxides and halides in our tests, it missed measured formation enthalpies by 0.06 eV per atom and volumes by 1.6% on average. Its competing phases and elements may have used any of our builds. Put on one zero, their energies agreed within 0.13 meV per atom in nine of ten, but about one magnetic run in fifty ended in another state."}, "notes": ["A learned potential took the relaxation's first steps, and DFT finished it. No distortion of lower symmetry was looked for, except any that an order of spins or orbitals brings, so the crystal may be unstable against one.", "The hull is built from a list of measured and predicted phases of these elements, in the same method. Most of those were relaxed by a learned potential and then loosely by DFT, which in a few left the potential's cell as it was.", "In our tests the cohesive energies of 22 transition metals missed by 0.4 eV per atom on average, and a compound carries its elements' errors in proportion.", "A label such as Mg1 counts that element's sites, in the structure's order.", "The formation energy is relative to hcp Mg, ferromagnetic fcc Ni and black P (measured enthalpies usually start from red P or else from white P, which lies higher).", "Our list of phases has no other structure of this formula, so none was compared."], "caution": "Some of these results are doubtful; see the notes after them.", "structure": {"cell": {"a": 10.997}, "sites": [["Mg", "4a", 0, 0, 0], ["Mg", "8c", 0.25, 0.25, 0.25], ["Ni", "32f", 0.3843, 0.3843, 0.3843], ["Ni", "48h", 0, 0.175, 0.175], ["P", "24e", 0.2639, 0, 0]], "relaxed_in": "r²SCAN", "before_relaxation": {"source": "a calculated one from the Materials Project", "space_group": "Fm-3m", "cell": {"a": 11.092}, "sites": [["Mg", "4a", 0, 0, 0], ["Mg", "8c", 0.25, 0.25, 0.25], ["Ni", "32f", 0.3842, 0.3842, 0.3842], ["Ni", "48h", 0, 0.1746, 0.1746], ["P", "24e", 0.2644, 0, 0]]}}, "values": {"formation_energy_eV_per_atom": -0.476, "energy_above_hull_meV_per_atom": 0, "cohesive_energy_eV_per_atom": 4.56, "band_gap_eV": 0.0, "states_at_fermi_level_per_eV_per_atom": 0.17, "unenhanced_sommerfeld_coefficient_mJ_per_K2_per_mol_of_atoms": 0.41, "density_g_per_cm3": 7.15, "volume_Å3_per_atom": 11.47, "magnetic_order": "none", "dimensions_of_bonding": 3, "is_polar": false, "nearest_neighbours_Å": {"Ni–P": 2.16, "Mg–Ni": 2.56}, "neighbours": {"Mg1": "12 Ni at 2.72 Å and 6 P at 2.90 Å [MgP₆ octahedron]", "Mg2": "16 Ni (4 at 2.56 and 12 at 2.99 Å)", "Ni1": "3 P at 2.23 Å, 9 Ni (3 at 2.54 and 6 at 2.71 Å) and 1 Mg at 2.56 Å", "Ni2": "2 P at 2.16 Å, 9 Ni (1 at 2.33, 4 at 2.71 and 4 at 2.72 Å) and 3 Mg (1 at 2.72 and 2 at 2.99 Å)", "P": "8 Ni (4 at 2.16 and 4 at 2.23 Å) and 1 Mg at 2.90 Å"}, "lowest_mixture_of_other_formulas": [{"formula": "Ni3P", "space_group": "I-4", "share_of_atoms": 0.621, "formation_energy_eV_per_atom": -0.438, "structure_is_from": "the Materials Project"}, {"formula": "Mg2Ni3P", "space_group": "R-3m", "share_of_atoms": 0.31, "formation_energy_eV_per_atom": -0.482, "structure_is_from": "the Materials Project"}, {"formula": "Ni", "share_of_atoms": 0.069}], "energy_above_that_mixture_meV_per_atom": -55}, "notes_on_the_results": {"notes": ["The states at the Fermi level are averaged over about 0.1 eV. Its bands overlap so little that this average may be what gives it most of them, so they and the Sommerfeld coefficient are only rough.", "Through its 6 P, Mg1 shares edges with 12 Ni, and corners with 24 Ni. Through its 3 P, Ni1 shares edges with 3 Ni, and corners with 3 Mg and 15 Ni (Ni–P–Ni 76 to 141°). Through its 2 P, Ni2 shares an edge with 1 Mg, and corners with 14 Ni (Ni–P–Ni 76 to 141°).", "The relaxed crystal is itself among the listed phases, one from the Materials Project, and the Materials Project or the COD lists a sample in its space group.", "No lower state came from starting with parallel spins.", "It has no gap, as the valence and conduction bands overlap, by at least 0.11 eV.", "Its bands, in r²SCAN, touch or overlap only slightly, and that functional can close a real gap."]}, "run_times": {"relaxation_and_ground_state": ["r²SCAN single point, 2 runs (29 atoms): 21 s (3×3×3 k-mesh, spin-polarised) and 21 s (5×5×5 k-mesh, light settings) on 4 vCPUs (AMD EPYC).", "r²SCAN single point, 3 runs (29 atoms): from 10 s (7×7×7 k-mesh) to 16 s (5×5×5 k-mesh, spin-polarised, light settings) on 16 vCPUs (AMD EPYC), summing to 38 s.", "r²SCAN relaxation, 2 runs (29 atoms): 11 s (4×4×4 k-mesh, 6 steps) and 14 s (5×5×5 k-mesh, 3 steps) on 16 vCPUs (AMD EPYC).", "r²SCAN single point with band energies, 4 runs (29 atoms, 5×5×5 k-mesh): from 10 s (bands at 25 k-points) to 23 s (bands at 97 k-points) on 16 vCPUs (AMD EPYC), summing to 74 s.", "Together these used 39 vCPU-minutes."]}}